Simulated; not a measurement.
{"formula": "Sc3AuN", "space_group": "C2/c", "property": "electric field gradients and quadrupole couplings", "method": {"name": "r²SCAN", "program": "dft", "known_error": "These runs use's own PAW data, which differ from the ground state's."}, "notes": ["The gradients are for atoms at rest. Vzz is the tensor's principal value of largest size. A coupling is the size of eQVzz/h, for the isotope's tabulated quadrupole moment Q (Stone, IAEA, INDC(NDS)-0833, 2021). A site's number counts its element's sites in the structure's order.", "Spin–orbit coupling is left out, which can move the gradients at and beside Au. In our tests it moved some heavy elements' by next to nothing, and Bi's in Bi₂Se₃ by over half."], "caution": "Some of these results are doubtful; see the notes after them.", "values": {"sites": {"Sc1": {"Vzz_1e21_V_per_m2": -6.52, "asymmetry": 0.01, "isotope": "45Sc", "quadrupole_coupling_size_MHz": 34.7, "highest_NQR_line_MHz": 7.43}, "Sc2": {"Vzz_1e21_V_per_m2": -5.77, "asymmetry": 0.25, "isotope": "45Sc", "quadrupole_coupling_size_MHz": 30.7, "highest_NQR_line_MHz": 6.53}, "Au": {"Vzz_1e21_V_per_m2": -11.3, "asymmetry": 0.02, "Vzz_axis": "at 74° to its shortest bond (to Sc)", "isotope": "197Au", "quadrupole_coupling_size_MHz": 149, "highest_NQR_line_MHz": 74.7}, "N": {"Vzz_1e21_V_per_m2": 0.11, "asymmetry": 0.31, "isotope": "14N", "quadrupole_coupling_size_MHz": 0.054, "highest_NQR_line_MHz": 0.045}}}, "structure": {"cell": {"a": 10.767, "b": 6.189, "c": 6.166, "beta": 124.95}, "sites": [["Sc", "4e", 0, 0.7121, 0.25], ["Sc", "8f", 0.2319, 0.042, 0.2738], ["Au", "4e", 0, 0.2549, 0.25], ["N", "4c", 0.25, 0.25, 0]], "relaxed_in": "r²SCAN", "starting_structure": "a calculated one from the Open Quantum Materials Database"}, "ground_state": {"method": "r²SCAN", "program": "dft", "energy_above_hull_meV_per_atom": 0, "magnetic_order": "none"}, "notes_on_the_results": {"notes": ["By Löwdin's projections in the DFT code, Au's d orbitals hold 9.52 electrons, and dxy + dx²−y² − (dxz + dyz)/2 − dz² is 0.00, with z along the axis of Vzz. These counts move charge from anions to cations, so they compare only between sites with like neighbours, and to about 0.03 electron. A positive imbalance makes Vzz more positive, but uneven p orbitals, which aren't counted, often outweigh it.", "The gradient at Au is less sure than the known error says. Those of linear gold(I) were 11 to 38% too small, and those of square-planar gold(III) up to 1.9 mm/s off, most of all where the measured one is near zero.", "At Sc1, Sc2 and N, a coarser mesh of k-points may change the gradient by up to a quarter, or by 0.04 × 10²¹ V/m² where it is small."]}, "run_times": {"this_property": ["r²SCAN single point with electric field gradients (10 atoms, 13×13×13 k-mesh): 42 s on 16 vCPUs (Intel Xeon).", "r²SCAN single point with electric field gradients on a coarser k-mesh as a check (10 atoms, 1,152 k-points): 2.5 min on 4 vCPUs (Intel Xeon).", "r²SCAN single point (10 atoms, 8×8×8 k-mesh): 12 s on 16 vCPUs (AMD EPYC).", "Together these used 25 vCPU-minutes."]}}